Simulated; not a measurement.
{"formula": "BaSrAg2O4", "space_group": "I4/mmm", "property": "band gap", "method": {"name": "HSE06, without phonons or spin–orbit coupling", "program": "dft", "known_error": "In our tests HSE06 closed several narrow gaps, of up to 0.3 eV, and an optical one of 0.75 eV. A zero can also be false where the real crystal has a lower symmetry."}, "notes": ["The calculation keeps the crystal's symmetry, so it could miss a gap that needs orbitals or charges to order, or atoms to pair."], "caution": "The crystal's structure or ground state is in some doubt; see the notes after the results.", "values": {"band_gap_eV": 0.0}, "structure": {"cell": {"a": 5.997, "c": 7.05}, "sites": [["Ag", "4d", 0, 0.5, 0.25], ["Ba", "2a", 0, 0, 0], ["Sr", "2b", 0, 0, 0.5], ["O", "8f", 0.25, 0.25, 0.25]], "relaxed_in": "r²SCAN", "starting_structure": "a calculated one, made by putting other elements into a structure from the Materials Project or the Crystallography Open Database and relaxing it with the learned potential PET-OMat"}, "ground_state": {"method": "r²SCAN", "program": "dft", "energy_above_hull_meV_per_atom": 17, "band_gap_eV": 0.0, "magnetic_order": "none"}, "notes_on_the_results": {"notes": ["The remaining notes are on the crystal's structure and ground state.", "By the formula's charges, there are holes on its Ag or its anions, which r²SCAN may spread too far. So the real crystal may have moments or a gap, as most other salts with such holes do in our calculations."]}, "run_times": {"this_property": ["HSE06 single point with band energies (8 atoms, 5×5×5 k-mesh, bands at 5 k-points): 15 s on 16 vCPUs (AMD EPYC).", "HSE06 single point (8 atoms, 5×5×5 k-mesh): 11 s on 16 vCPUs (AMD EPYC).", "Together these used 6.9 vCPU-minutes."]}}